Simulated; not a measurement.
{"material": "Nb₃Sb on AlGaN₂(0001)", "family": "contacts to nitride semiconductors", "design": {"semiconductor": "AlGaN2", "face": "(0001)", "contact": "Nb3Sb"}, "name": "Nb₃Sb on AlGaN₂(0001)", "semiconductor": "AlGaN2", "semiconductor_face": "(0001)", "contact": "Nb3Sb", "contact_structure": "relaxed from COD 1538942", "contact_space_group": "Pm-3n", "spin": "none, so any magnetic order is left out", "terminating_element": null, "segregated_element": null, "method": "Periodic cells of alternating semiconductor and contact, each with two interfaces and its own orientation of the contact, which takes the strain. The learned potential PET-MAD chose each cell's endings and arrangement. Our DFT code then relaxed all but the semiconductor's middle in r²SCAN (PAW, 480 eV). A barrier joins r²SCAN's Fermi level to the bulk's HSE06 band edges through the electrostatic potential in that middle, with spin–orbit coupling in the valence edge. It is the named face's, and the interface energy is the mean of that face's and the opposite one's. The interface energy is against the bulk semiconductor and the strained contact, whose strain energy is the learned potential's, at the chemical potentials given, which are in the middle of any range that is left free, and against the pure element for any added atoms. That with no reservoir has each cell at the potentials that favour it least, of those that the two crystals allow with the difference between the two mixed elements held as given. A relaxation has settled once its forces are under 0.12 eV/Å and the next step promises under 0.03 eV, or once they are under 0.35 eV/Å and two steps have gained under 0.03 eV.", "check_against_measurements": {"summary": "This method failed its comparison with measurements on such contacts. Against published electron barriers of 13 contacts on GaN and AlN, it was 1.16 eV off (root mean square), though studies of n-type and p-type layers differ by more than that among themselves. Within one study, the difference between two contacts was 1.00 eV off, which is worse than the 0.42 eV of predicting none. AlGaN₂, BN, most compounds and interface energies are unchecked. That comparison came before the search was made to favour stoichiometric faces, and a rerun of most of its cases was still worse than predicting none. The calculated gaps of GaN and AlN are 3.15 and 5.61 eV, against a measured 3.43 (Liu et al., MRS Proceedings) and 6.02 (Physical Review B 82, 075208, 2010). So these values are this method's, and aren't known to be a real contact's.", "properties": {}}, "notes": ["across this face the ordered alloy is a stack of pure planes, and each face is tried with only three of its four endings, so which parent compound's layer the contact meets, and a surplus of up to a plane, needn't be a preference", "on this polar face the barrier is rough, as the potential's slope in the semiconductor's middle is followed in a straight line to the face", "every interface is clean and at 0 K; the search lets the outer 3 to 4 Å of each crystal mix, which for a reactive metal can take up most or all of the contact, as that may be only 11 Å thick", "the search is short and can miss the lowest arrangement, and the barriers have no image lowering or band bending", "the k-mesh is shifted to leave out the zone's centre, so states at a band's very edge aren't sampled; a negative barrier means that the Fermi level lies in the band, and its size is rough", "VASP supplied the band edges' small steps from the k-mesh to the true extrema, and the spin–orbit shift", "the two mixed elements' chemical potentials differ as the energies of formation of AlN and GaN do, or as nearly as the contact allows", "in choosing the cells, any more or less N than a stoichiometric face has was priced at whichever end of the semiconductor's range of chemical potentials favours it least", "AlGaN₂ is an ordered crystal, which stands for the alloy with equal parts", "the search could add or remove outer atoms, so the element that meets the contact needn't be the one that usually ends this face"], "caution": "Some of these results are doubtful; see the notes after them.", "electron_barrier_eV": 1.58, "hole_barrier_eV": 2.6, "hse06_band_gap_eV": 4.18, "interface_energy_J_per_m2": 0.89, "interface_energy_with_no_reservoir_J_per_m2": 1.58, "values_are": "means over the cells", "cells_without_a_result": 0, "barrier_standard_error_eV": 0.27, "barrier_standard_error_is": "from the 0.27 eV by which such a contact's cells usually scatter", "chemical_potentials_against_the_elements_eV": {"Al": -2.6, "Ga": -0.65, "N": -0.65, "Nb": -0.24, "Sb": -0.73}, "cells": [{"contact_face": "(210)", "contact_strains_percent": [6.6, 3.2], "area_angstrom2": 68.5, "formula": "Al32Ga41N81Nb36Sb11", "electron_barrier_eV": 1.58, "hole_barrier_eV": 2.6, "interface_energy_J_per_m2": 0.89, "rough_electron_barrier_at_the_opposite_face_eV": 1.45, "k_mesh": [6, 2, 1], "largest_force_eV_per_angstrom": 0.208, "relaxation_settled": true, "thickest_mixed_layer_angstrom": 2.0, "contact_atoms": 47, "contact_atoms_over_3.6_angstrom_from_the_semiconductors": 22, "structure_from_the_learned_potential": {"lattice_angstrom": [[0.0, 5.448, 0.0], [-12.582, 0.0, 0.0], [-6.055, -0.343, 37.939]], "species": ["Nb", "Nb", "Sb", "Nb", "Nb", "Nb", "Sb", "N", "Nb", "Sb", "Nb", "Nb", "Nb", "Nb", "N", "N", "N", "N", "N", "N", "N", "N", "Ga", "Ga", "Ga", "Ga", "Ga", "Ga", "Ga", "Ga", "N", "N", "N", "N", "N", "N", "N", "N", "Al", "Al", "Al", "Al", "Al", "Al", "Al", "Al", "N", "N", "N", "N", "N", "N", "N", "N", "Ga", "Ga", "Ga", "Ga", "Ga", "Ga", "Ga", "Ga", "N", "N", "N", "N", "N", "N", "N", "N", "Al", "Al", "Al", "Al", "Al", "Al", "Al", "Al", "N", "N", "N", "N", "N", "N", "N", "N", "Ga", "Ga", "Ga", "Ga", "Ga", "Ga", "Ga", "Ga", "N", "N", "N", "N", "N", "N", "N", "N", "Al", "Al", "Al", "Al", "Al", "Al", "Al", "Al", "N", "N", "N", "N", "N", "N", "N", "N", "Ga", "Ga", "Ga", "Ga", "Ga", "Ga", "Ga", "Ga", "Al", "N", "N", "N", "N", "N", "N", "N", "N", "Al", "Al", "Al", "Al", "Al", "Al", "Al", "Ga", "N", "N", "N", "N", "N", "N", "N", "Ga", "Ga", "Ga", "N", "Ga", "Ga", "Ga", "Ga", "N", "N", "Nb", "N", "N", "N", "N", "N", "Nb", "Nb", "Nb", "Nb", "Nb", "Nb", "Sb", "Ga", "N", "Sb", "Nb", "Nb", "Nb", "Nb", "Sb", "Nb", "Nb", "Sb", "Nb", "Nb", "Nb", "Sb", "Nb", "Nb", "Nb", "Sb", "Nb", "Nb", "Nb", "Sb", "Nb", "Nb", "Nb", "Sb", "Nb"], "cartesian_positions_angstrom": [[-8.245, 0.468, -14.826], [-8.171, 3.133, -14.716], [-2.023, 4.38, -14.799], [-5.116, 4.356, -14.568], [-11.414, 4.484, -14.438], [-0.686, 1.77, -14.097], [-5.798, 1.538, -13.573], [-12.025, 0.552, -13.012], [-10.734, 2.126, -12.837], [-9.171, 4.734, -12.561], [-3.348, 2.983, -12.441], [-3.179, 0.143, -12.468], [-0.606, 4.471, -12.288], [-6.379, 3.94, -12.127], [-11.008, 2.651, -10.749], [-1.649, 2.842, -10.677], [-4.692, 2.825, -10.619], [-7.732, 2.769, -10.559], [-6.295, 5.369, -10.516], [-9.443, 5.372, -10.5], [-0.089, 5.35, -10.427], [-3.189, 0.089, -10.394], [-0.054, 1.792, -10.026], [-9.351, 1.825, -9.994], [-6.243, 1.761, -9.922], [-11.043, 4.468, -9.893], [-3.139, 1.896, -9.786], [-4.721, 4.572, -9.753], [-7.863, 4.512, -9.739], [-1.668, 4.548, -9.704], [-0.014, 1.828, -8.007], [-9.426, 1.808, -8.0], [-6.261, 1.802, -7.934], [-11.01, 4.519, -7.944], [-3.141, 1.841, -7.87], [-4.718, 4.544, -7.84], [-7.862, 4.537, -7.84], [-1.598, 4.542, -7.815], [-11.008, 2.706, -7.37], [-12.572, 0.015, -7.348], [-7.856, 2.698, -7.334], [-9.451, 0.002, -7.334], [-6.293, 0.01, -7.28], [-1.55, 2.719, -7.286], [-4.728, 2.725, -7.28], [-3.157, 0.016, -7.256], [-9.447, 0.004, -5.45], [-11.008, 2.718, -5.473], [-6.296, 5.452, -5.412], [-7.868, 2.713, -5.449], [-3.149, 5.458, -5.397], [-4.723, 2.724, -5.413], [0.008, 0.008, -5.457], [-1.562, 2.72, -5.417], [-11.011, 4.534, -4.768], [-12.568, 1.813, -4.752], [-7.875, 4.535, -4.762], [-9.442, 1.814, -4.759], [-4.724, 4.543, -4.739], [-6.299, 1.818, -4.741], [-1.562, 4.546, -4.754], [-3.143, 1.826, -4.737], [-11.009, 4.54, -2.798], [-12.582, 1.816, -2.798], [-7.864, 4.54, -2.798], [-9.436, 1.816, -2.798], [-4.718, 4.54, -2.798], [-6.291, 1.816, -2.798], [-1.573, 4.54, -2.798], [-3.145, 1.816, -2.798], [-9.436, 0.0, -2.226], [-11.009, 2.724, -2.226], [-6.291, 5.448, -2.226], [-7.864, 2.724, -2.226], [-3.145, 5.448, -2.226], [-4.718, 2.724, -2.226], [0.0, 0.0, -2.226], [-1.573, 2.724, -2.226], [-9.436, 0.0, -0.334], [-11.009, 2.724, -0.334], [-6.291, 5.448, -0.334], [-7.864, 2.724, -0.334], [-3.145, 5.448, -0.334], [-4.718, 2.724, -0.334], [0.0, 0.0, -0.334], [-1.573, 2.724, -0.334], [-11.009, 4.54, 0.334], [-12.582, 1.816, 0.334], [-7.864, 4.54, 0.334], [-9.436, 1.816, 0.334], [-4.718, 4.54, 0.334], [-6.291, 1.816, 0.334], [-1.573, 4.54, 0.334], [-3.145, 1.816, 0.334], [-11.009, 4.54, 2.3], [-12.582, 1.816, 2.3], [-7.864, 4.54, 2.3], [-9.436, 1.816, 2.3], [-4.718, 4.54, 2.3], [-6.291, 1.816, 2.3], [-1.573, 4.54, 2.3], [-3.145, 1.816, 2.3], [-9.436, 0.0, 2.872], [-11.009, 2.724, 2.872], [-6.291, 5.448, 2.872], [-7.864, 2.724, 2.872], [-3.145, 5.448, 2.872], [-4.718, 2.724, 2.872], [0.0, 0.0, 2.872], [-1.573, 2.724, 2.872], [-9.433, 0.001, 4.775], [-11.006, 2.714, 4.768], [-6.292, 5.458, 4.776], [-7.864, 2.724, 4.781], [-3.146, 5.449, 4.78], [-4.724, 2.73, 4.777], [-0.006, -0.007, 4.778], [-1.576, 2.728, 4.78], [-11.004, 4.53, 5.398], [-12.58, 1.813, 5.401], [-7.858, 4.54, 5.419], [-9.433, 1.814, 5.429], [-4.726, 4.547, 5.42], [-6.292, 1.822, 5.436], [-1.579, 4.541, 5.423], [-3.153, 1.82, 5.41], [-7.864, 2.734, 7.963], [-3.151, 1.826, 7.392], [-12.582, 1.801, 7.378], [-4.724, 4.562, 7.401], [-11.004, 4.516, 7.365], [-7.851, 4.538, 7.397], [-9.438, 1.809, 7.426], [-1.581, 4.538, 7.454], [-6.279, 1.836, 7.433], [-1.568, 2.688, 7.916], [-12.542, -0.008, 7.904], [-3.176, 0.028, 7.941], [-6.298, 5.462, 7.97], [-9.437, 5.415, 7.926], [-4.699, 2.76, 7.96], [-11.028, 2.717, 7.948], [-6.22, 1.91, 10.434], [-6.302, 5.493, 9.884], [-1.555, 2.692, 9.85], [-12.532, 5.408, 9.822], [-9.46, 5.374, 9.811], [-3.151, 0.043, 9.889], [-4.643, 2.806, 9.875], [-11.077, 2.695, 9.868], [-1.566, 4.535, 10.134], [-9.5, 1.746, 10.363], [-0.047, 1.731, 10.538], [-7.887, 2.74, 9.909], [-3.108, 1.856, 10.59], [-10.986, 4.499, 10.582], [-4.732, 4.61, 10.601], [-7.886, 4.568, 10.563], [-9.656, 1.505, 12.308], [-4.97, 5.097, 12.47], [-7.753, 1.39, 12.769], [-0.212, 1.262, 12.458], [-2.971, 1.882, 12.499], [-7.898, 4.795, 12.521], [-10.966, 4.33, 12.522], [-6.038, 2.454, 12.45], [-11.288, 2.362, 13.126], [-4.562, 1.363, 13.366], [-6.294, 4.183, 13.612], [-12.546, 4.996, 13.698], [-9.583, -0.224, 13.914], [-1.646, 1.878, 14.127], [-2.747, 4.49, 14.242], [-9.085, 2.611, 14.792], [-12.528, 3.033, 14.705], [-6.605, 1.263, 15.464], [-11.696, 1.359, 15.793], [-0.793, 4.129, 16.306], [-7.244, 4.062, 16.396], [-4.126, 2.808, 16.277], [-10.288, 4.286, 16.629], [-4.126, 0.111, 16.392], [-9.17, 1.401, 17.125], [-1.634, 1.433, 17.421], [-6.663, 1.417, 18.244], [-2.311, 4.159, 18.62], [-11.744, 0.112, 18.714], [-5.35, 4.141, 18.684], [-11.702, 2.785, 18.672], [-8.41, 4.128, 18.769], [-4.105, 1.433, 19.18], [-9.178, 1.41, 19.923], [-1.667, 1.434, 20.388], [-9.96, 4.118, 20.985], [-6.602, 0.09, 21.04], [-0.42, 4.131, 20.939], [-6.606, 2.787, 21.014], [-3.487, 4.206, 21.007], [-11.748, 1.414, 21.483], [-4.131, 1.505, 22.093], [-9.313, 1.362, 22.767]]}, "structure_relaxed_in_r2scan": {"lattice_angstrom": [[0.0, 5.448, 0.0], [-12.582, 0.0, 0.0], [-6.242, -0.425, 37.934]], "species": ["Nb", "Nb", "Sb", "Nb", "Nb", "Nb", "Sb", "N", "Nb", "Sb", "Nb", "Nb", "Nb", "Nb", "N", "N", "N", "N", "N", "N", "N", "N", "Ga", "Ga", "Ga", "Ga", "Ga", "Ga", "Ga", "Ga", "N", "N", "N", "N", "N", "N", "N", "N", "Al", "Al", "Al", "Al", "Al", "Al", "Al", "Al", "N", "N", "N", "N", "N", "N", "N", "N", "Ga", "Ga", "Ga", "Ga", "Ga", "Ga", "Ga", "Ga", "N", "N", "N", "N", "N", "N", "N", "N", "Al", "Al", "Al", "Al", "Al", "Al", "Al", "Al", "N", "N", "N", "N", "N", "N", "N", "N", "Ga", "Ga", "Ga", "Ga", "Ga", "Ga", "Ga", "Ga", "N", "N", "N", "N", "N", "N", "N", "N", "Al", "Al", "Al", "Al", "Al", "Al", "Al", "Al", "N", "N", "N", "N", "N", "N", "N", "N", "Ga", "Ga", "Ga", "Ga", "Ga", "Ga", "Ga", "Ga", "Al", "N", "N", "N", "N", "N", "N", "N", "N", "Al", "Al", "Al", "Al", "Al", "Al", "Al", "Ga", "N", "N", "N", "N", "N", "N", "N", "Ga", "Ga", "Ga", "N", "Ga", "Ga", "Ga", "Ga", "N", "N", "Nb", "N", "N", "N", "N", "N", "Nb", "Nb", "Nb", "Nb", "Nb", "Nb", "Sb", "Ga", "N", "Sb", "Nb", "Nb", "Nb", "Nb", "Sb", "Nb", "Nb", "Sb", "Nb", "Nb", "Nb", "Sb", "Nb", "Nb", "Nb", "Sb", "Nb", "Nb", "Nb", "Sb", "Nb", "Nb", "Nb", "Sb", "Nb"], "cartesian_positions_angstrom": [[-8.194, 0.475, -14.838], [-8.124, 3.152, -14.754], [-1.979, 4.409, -14.822], [-5.058, 4.401, -14.588], [-11.366, 4.472, -14.423], [-0.713, 1.708, -14.094], [-5.751, 1.596, -13.632], [-11.964, 0.602, -12.959], [-10.694, 2.157, -12.856], [-9.128, 4.758, -12.577], [-3.267, 3.018, -12.455], [-3.189, 0.186, -12.505], [-0.57, 4.555, -12.31], [-6.429, 3.915, -12.177], [-10.994, 2.66, -10.71], [-1.635, 2.85, -10.622], [-4.68, 2.817, -10.62], [-7.748, 2.76, -10.517], [-6.3, 5.357, -10.502], [-9.447, 5.387, -10.468], [-0.089, 5.368, -10.412], [-3.196, 0.078, -10.411], [-0.04, 1.81, -10.025], [-9.361, 1.821, -9.981], [-6.243, 1.754, -9.953], [-11.037, 4.476, -9.898], [-3.14, 1.89, -9.804], [-4.729, 4.562, -9.769], [-7.87, 4.516, -9.746], [-1.668, 4.558, -9.705], [-0.012, 1.831, -7.977], [-9.428, 1.813, -7.965], [-6.259, 1.801, -7.923], [-11.015, 4.52, -7.925], [-3.143, 1.835, -7.862], [-4.716, 4.542, -7.83], [-7.864, 4.54, -7.824], [-1.598, 4.546, -7.799], [-11.008, 2.708, -7.366], [-12.573, 0.017, -7.352], [-7.852, 2.699, -7.345], [-9.453, 0.004, -7.339], [-6.291, 0.01, -7.292], [-1.554, 2.719, -7.295], [-4.727, 2.724, -7.29], [-3.159, 0.015, -7.262], [-9.446, 0.002, -5.438], [-11.007, 2.719, -5.455], [-6.295, 5.451, -5.406], [-7.864, 2.713, -5.439], [-3.149, 5.457, -5.388], [-4.721, 2.723, -5.405], [0.008, 0.007, -5.445], [-1.562, 2.72, -5.409], [-11.01, 4.535, -4.773], [-12.568, 1.813, -4.76], [-7.874, 4.534, -4.772], [-9.439, 1.814, -4.768], [-4.724, 4.542, -4.749], [-6.297, 1.816, -4.751], [-1.562, 4.546, -4.764], [-3.143, 1.825, -4.745], [-11.009, 4.54, -2.798], [-12.582, 1.816, -2.798], [-7.864, 4.54, -2.798], [-9.436, 1.816, -2.798], [-4.718, 4.54, -2.798], [-6.291, 1.816, -2.798], [-1.573, 4.54, -2.798], [-3.145, 1.816, -2.798], [-9.436, 0.0, -2.226], [-11.009, 2.724, -2.226], [-6.291, 5.448, -2.226], [-7.864, 2.724, -2.226], [-3.145, 5.448, -2.226], [-4.718, 2.724, -2.226], [0.0, 0.0, -2.226], [-1.573, 2.724, -2.226], [-9.436, 0.0, -0.334], [-11.009, 2.724, -0.334], [-6.291, 5.448, -0.334], [-7.864, 2.724, -0.334], [-3.145, 5.448, -0.334], [-4.718, 2.724, -0.334], [0.0, 0.0, -0.334], [-1.573, 2.724, -0.334], [-11.009, 4.54, 0.334], [-12.582, 1.816, 0.334], [-7.864, 4.54, 0.334], [-9.436, 1.816, 0.334], [-4.718, 4.54, 0.334], [-6.291, 1.816, 0.334], [-1.573, 4.54, 0.334], [-3.145, 1.816, 0.334], [-11.009, 4.54, 2.3], [-12.582, 1.816, 2.3], [-7.864, 4.54, 2.3], [-9.436, 1.816, 2.3], [-4.718, 4.54, 2.3], [-6.291, 1.816, 2.3], [-1.573, 4.54, 2.3], [-3.145, 1.816, 2.3], [-9.436, 0.0, 2.872], [-11.009, 2.724, 2.872], [-6.291, 5.448, 2.872], [-7.864, 2.724, 2.872], [-3.145, 5.448, 2.872], [-4.718, 2.724, 2.872], [0.0, 0.0, 2.872], [-1.573, 2.724, 2.872], [-9.435, -0.002, 4.766], [-11.013, 2.715, 4.759], [-6.286, 5.454, 4.771], [-7.865, 2.722, 4.769], [-3.147, 5.452, 4.76], [-4.715, 2.73, 4.776], [-0.007, -0.003, 4.76], [-1.579, 2.724, 4.764], [-11.015, 4.532, 5.408], [-12.592, 1.812, 5.424], [-7.856, 4.54, 5.423], [-9.44, 1.816, 5.426], [-4.71, 4.55, 5.441], [-6.287, 1.822, 5.438], [-1.584, 4.54, 5.427], [-3.145, 1.81, 5.443], [-7.87, 2.73, 7.962], [-3.148, 1.81, 7.409], [-12.6, 1.802, 7.381], [-4.706, 4.568, 7.405], [-11.017, 4.519, 7.354], [-7.852, 4.541, 7.384], [-9.444, 1.814, 7.396], [-1.588, 4.533, 7.374], [-6.283, 1.835, 7.411], [-1.582, 2.736, 7.972], [-12.592, -0.03, 7.937], [-3.121, -0.002, 8.033], [-6.286, 5.462, 7.978], [-9.449, 5.422, 7.921], [-4.694, 2.758, 7.97], [-11.04, 2.715, 7.95], [-6.22, 1.92, 10.434], [-6.299, 5.498, 9.88], [-1.577, 2.741, 9.852], [-12.566, 5.385, 9.797], [-9.46, 5.389, 9.79], [-3.091, -0.004, 9.952], [-4.658, 2.806, 9.862], [-11.078, 2.697, 9.856], [-1.479, 4.497, 10.754], [-9.519, 1.752, 10.395], [-0.091, 1.718, 10.444], [-7.9, 2.729, 9.886], [-3.106, 1.838, 10.544], [-11.019, 4.524, 10.535], [-4.704, 4.614, 10.609], [-7.892, 4.558, 10.526], [-9.702, 1.509, 12.336], [-5.025, 5.032, 12.486], [-7.77, 1.302, 12.721], [-0.302, 1.3, 12.368], [-3.094, 1.877, 12.459], [-7.964, 4.741, 12.477], [-11.001, 4.36, 12.482], [-6.106, 2.413, 12.399], [-11.378, 2.433, 13.051], [-4.656, 1.305, 13.378], [-6.417, 4.112, 13.598], [-12.809, 4.964, 13.483], [-9.705, -0.203, 13.884], [-1.684, 1.852, 13.925], [-2.889, 4.437, 14.352], [-9.173, 2.607, 14.679], [-12.622, 3.035, 14.599], [-6.793, 1.149, 15.415], [-11.807, 1.359, 15.761], [-0.863, 4.038, 16.262], [-7.363, 3.948, 16.406], [-4.321, 2.735, 16.303], [-10.431, 4.209, 16.567], [-4.331, 0.076, 16.419], [-9.297, 1.359, 17.033], [-1.758, 1.386, 17.419], [-6.797, 1.353, 18.205], [-2.456, 4.115, 18.608], [-11.874, 0.053, 18.669], [-5.505, 4.072, 18.711], [-11.844, 2.728, 18.642], [-8.59, 4.069, 18.734], [-4.256, 1.372, 19.183], [-9.34, 1.351, 19.864], [-1.821, 1.381, 20.372], [-10.118, 4.057, 20.948], [-6.794, 0.031, 20.999], [-0.551, 4.08, 20.902], [-6.796, 2.702, 20.984], [-3.614, 4.154, 20.992], [-11.891, 1.36, 21.436], [-4.308, 1.437, 22.074], [-9.503, 1.337, 22.715]]}}], "notes_on_the_results": {"notes": ["in cell 1 one or more of the contact's atoms have at least four N neighbours, as in their nitride, which the mixed layer's thickness can miss; the barrier is that of this reacted interface", "in cell 1 the two interfaces together hold much more N than the semiconductor's formula gives, as the search could add and remove atoms; a real contact with less N to draw on could have another barrier", "in its cell the two crystals have mixed, so the interface isn't abrupt: the barrier there is that of the mixed layer found, and not of the contact's own crystal and face, and the interface energy includes the heat of that reaction, as far as this thin cell and short search let it go", "the search could add or remove atoms at the chemical potentials given, as if from a reservoir, and the interface energy includes what that gained; had the two crystals been their only source, with pure elements left over or the alloy's proportions shifted, the same cells would give 1.58 J/m², or less if those elements reacted in turn"]}, "run_times": ["structure search with the learned potential PET-MAD (201 atoms): 912 s on 16 vCPUs (AMD EPYC).", "r²SCAN relaxation in our DFT code (201 atoms): 2,421 s on 16 vCPUs (Intel Xeon).", "r²SCAN single point in our DFT code (201 atoms): 1,042 s on 16 vCPUs (Intel Xeon)."]}